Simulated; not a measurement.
{"formula": "HfMo2O8", "space_group": "C2/c", "property": "point defect", "of": {"defect": "O vacancy", "site": ["O", "8f", 0.1333, 0.4629, 0.6639]}, "method": {"name": "DD-RSH-CAM supercell at one k-point, with the atoms held where r²SCAN left them after a search in PBEsol, and corrected for its size", "program": "VASP 6.6.1, with our DFT code for the band gap and the permittivities, and pydefect 0.10.1 for the correction", "known_error": "Seven anion vacancies' levels were 0.2 eV from measured ones on average."}, "notes": ["VASP then ran DD-RSH-CAM on three of the defect's structures and on the perfect cell, with the atoms held. Those are the states that were stable in r²SCAN or might become so, and the hybrid hasn't tested any other charge. The valence-band top is the perfect cell's highest level, moved by r²SCAN's step from its k-point to the true top, and the gap of 5.6 eV is DD-RSH-CAM's by our DFT code. These values leave out spin–orbit coupling, which hardly changes the ground state's gap. DD-RSH-CAM's share of exact exchange falls from 100% at short range to 22% at long range, which is the inverse of the crystal's electronic permittivity, and is half way between at 0.3 Å. Where a band edge is made of d levels whose shell isn't full, DD-RSH-CAM's gap can be far too wide: by 1 to 3 eV in the monoxides from MnO to NiO (Liu et al., 2020, J. Phys.: Condens. Matter 32, 015502). In our tests it is 0.7 eV too wide in TiO₂, whose shell is empty, and in LiCoO₂, whose cobalt has no moment, it is 6.5 eV where HSE06 gives 4.2.", "Only the nearest neighbours are listed, so longer bonds may be left out.", "The remaining notes are on the crystal's structure and ground state.", "In a wide-gap oxide of Ti, V, Nb, Ta, Mo or W, the gap in r²SCAN is typically 0 to 15% below the measured edge of absorption, by our tests."], "caution": "Some of these results are doubtful; see the notes after them.", "structure": {"cell": {"a": 11.453, "b": 7.882, "c": 7.444, "beta": 122.28}, "sites": [["Hf", "4e", 0, 0.0192, 0.25], ["Mo", "8f", 0.2179, 0.278, 0.7577], ["O", "8f", 0.0931, 0.1127, 0.58], ["O", "8f", 0.1333, 0.4629, 0.6639], ["O", "8f", 0.1451, 0.2034, 0.2873], ["O", "8f", 0.1534, 0.1644, 0.9381]], "relaxed_in": "r²SCAN", "starting_structure": "a calculated one from the Materials Project"}, "values": {"host_band_gap_eV": 5.55, "stable_charges": [2, 1, 0], "further_charges_may_be_stable": true, "transition_levels": [{"charges": "+2/+1", "above_valence_band_eV": 2.95, "below_conduction_band_eV": 2.6}, {"charges": "+1/0", "above_valence_band_eV": null, "below_conduction_band_eV": null}]}, "ground_state": {"method": "r²SCAN", "program": "our DFT code", "energy_above_hull_meV_per_atom": 0, "magnetic_order": "none"}, "notes_on_the_results": {"notes": ["Charges from +2 to 0 were calculated, in a supercell of 88 atoms whose images lie 10.8 Å apart. There, at one mean-value k-point, away from Γ, VASP relaxed seven defect structures with PBEsol, and then, with r²SCAN, the best at each charge that the defect held. A relaxation stops, often at its first step in the second functional, once it is predicted to gain under 4 meV more in the first or 8 meV in the second, and that gain is counted. One that runs out of steps may have up to 50 meV left. The size correction (after Kumagai and Oba) uses a static permittivity of 10.8 to 15.3 by axis. Of three sites it is on the one that is lowest at a charge of +2, by 0.10 and 1.09 eV in PBEsol. Its other charges were started only there, and on another site its levels may differ. Of the four sites that O has, only three were calculated.", "As the Fermi level rises through the gap, the defect's charge goes from +2 to +1, then 0. (+2/+1) lies 2.95 eV above the valence-band top and 2.60 eV below the conduction-band bottom. (+1/0) isn't settled: at a charge of 0, a further electron may well be held like the one before it, but this method can't show by how much. It isn't known whether the defect can turn negative.", "Counting from the valence-band top, the study from r²SCAN's energies, in HSE06's gap of 4.4 eV, has (+2/+1) at 2.43 eV; (+1/0) not settled. That puts (+2/+1) 1.95 eV below HSE06's conduction-band bottom. That study's energy at a charge of +1 isn't plain r²SCAN's, whose self-interaction tends to spread a carrier. The trapped electron's energy is taken from its orbital, as calculated in the same structure without that carrier.", "At a charge of +2, one Mo atom nearby moves 1.1 Å away from the site, and then has 5 O at 1.75 to 2.01 Å. At a charge of +1, with one unpaired electron and 78% of the atoms' spin on one Mo, one Mo atom nearby moves 1.0 Å away from the site, and then has 5 O at 1.76 to 2.03 Å.", "At a charge of +1, DD-RSH-CAM leaves a force of 3.3 eV/Å, net of any in the perfect cell, on an atom, so that state might gain up to some tenths of an eV by relaxing. With self-interaction taken out, the study in r²SCAN traps an electron 1.95 eV from the conduction-band bottom, at a charge of +1. Methods can differ by half an eV or more on such a carrier, even on one structure.", "Another form of this crystal is 3 meV per atom lower, so this one may be unstable to a distortion that this supercell can't hold."]}, "run_times": {"this_property": ["Our DFT code, r²SCAN DFPT permittivity and Born charges with their ground state (22 atoms, 36 k-points, further k-points of its own for the field's response): 4 s on one H100 GPU.", "Our DFT code, RPA@r²SCAN dielectric matrix at one q-point with its ground state (22 atoms, 2 k-points, 1,185 empty bands, 150 eV screening cutoff): 27 s on 16 vCPUs (AMD EPYC).", "Our DFT code, DD-RSH-CAM single point (22 atoms, 3×3×3 k-mesh): 70 s on 16 vCPUs (AMD EPYC).", "Our DFT code, DD-RSH-CAM's screened stand-in single point with band energies (22 atoms, 3×3×3 k-mesh, bands at 3 k-points): 1.7 min on 16 vCPUs (AMD EPYC).", "Our DFT code, r²SCAN single point (22 atoms, 36 k-points): 14 s on 4 vCPUs (AMD EPYC).", "Our DFT code, HSE06 single point with band energies (22 atoms, 3×3×3 k-mesh, bands at 3 k-points): 88 s on 16 vCPUs (AMD EPYC).", "Our DFT code, r²SCAN single point with band energies (22 atoms, 75 k-points, bands at 4 k-points): 17 s on 4 vCPUs (AMD EPYC).", "Our DFT code, r²SCAN DFPT Γ-point phonons, permittivity and Born charges with their ground state (22 atoms, 36 k-points, further k-points of its own for the field's response): 57 s on 16 vCPUs (AMD EPYC).", "pydefect, finite-size charge corrections, 14 runs: 2 to 3 s each on 4 vCPUs, summing to 32 s.", "Its runs, timed or not, include those on the perfect crystal, and the semilocal search for the defect's structures."]}}